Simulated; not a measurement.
{"material": "amorphous Zn₆₁Ga₂₆W₁₃ oxide", "nominal_atomic_percent": {"Ga": 10.88, "O": 58.16, "W": 5.44, "Zn": 25.52}, "how_its_cells_were_made": "The learned potential PET-MAD-S 1.6 cooled 6 melts of about 101 atoms (starting temperature 2800 to 3300 K) at 61 to 72 K/ps, with its pressure corrected to DFT's, to 45% of their starting temperature, and then to 300 K in a few ps. VASP, in r²SCAN+rVV10 without spin, then relaxed each glass's atoms and volume at 0 K. Springs kept the hot anions from pairing. So fast a quench leaves more disorder than a real glass has, and the composition may really crystallise or unmix.", "cells": 6, "density": {"method": "The volume that VASP's r²SCAN+rVV10 gave after the learned potential's quench.", "known_error": "It was 4% from the measured density (root mean square) in 45 oxide glasses and dense films.", "g_per_cm3": 5.81}, "thermal_conductivity": {"method": "Calculated by the harmonic theory of Allen and Feldman, in r²SCAN+rVV10 without spin, by our plane-wave PAW DFT code. That relaxed each cell's atoms again at its volume, to 0.003 eV/Å, and found its force constants by perturbation theory, at 500 eV and Γ. They were interpolated to 4×4×4 wavevectors, with the long-ranged forces of the Born charges. A mode's diffusivity sums its couplings to the others by the heat flux, and we gave that sum's delta function a Gaussian's standard deviation of 0.92 to 0.98 meV, which is four spacings of the lower half of the modes. The modes have Bose–Einstein statistics, and the structure is frozen at every temperature. Anharmonicity, the long free paths of sound waves, any electrons' heat and a film's interfaces are left out.", "known_error": "It usually reads low, and it failed its check on films. For about 55 bulk oxide glasses at room temperature, it gave a median 0.8 of the measured value, and 0.65 to 1.1 for eight in ten. About a quarter of those were measured as diffusivities, which we multiplied by our own heat capacities. For 19 oxide and nitride films the median was 0.8 too, but that range was 0.5 to 1.6, and it predicted the changes between one laboratory's films no better than assuming none. In–Zn and In–Ga–Zn oxides read 0.45 to 0.75, and no oxide of Hf or Zr could be checked. Other temperatures are nearly unchecked, and the cold values can be much lower still, as Si₃N₄'s was at 100 K.", "numerical_tests": "In tests on three to fourteen oxide cells each, other k-points, a higher cutoff or HSE06 moved the value at 300 K by under 2%. Twice the atoms moved Al₂O₃'s by 2%, and SiO₂'s by −1 ± 8%. VASP's force constants, with our own sum, agreed within 3% in two cells.", "cautions": ["Some of these results are doubtful; see the notes after them."], "at_300_k_w_per_m_k": 0.694, "its_standard_error_over_the_cells": 0.02, "by_cell_at_300_k_w_per_m_k": {"1": 0.671, "2": 0.71, "3": 0.685, "4": 0.756, "5": 0.647, "6": 0.697}, "thermal_diffusivity_at_300_k_mm2_per_s": 0.271, "by_temperature_w_per_m_k": {"100 K": 0.423, "150 K": 0.537, "200 K": 0.61, "250 K": 0.66, "300 K": 0.694, "400 K": 0.737, "500 K": 0.76, "600 K": 0.774}, "notes_on_the_results": {"cautions": ["In cell 6, some interpolated modes away from Γ are imaginary, and are left out."]}}, "minimum_thermal_conductivity": {"method": "Cahill and Pohl's formula, for comparison, with the speeds of sound from Voigt's averages of VASP's r²SCAN+rVV10 elastic constants. For those a learned potential proposed how the ions follow a strain.", "known_error": "For about 75 oxides and nitrides, the value at 300 K was a median 1.0 times the measured one, and 0.7 to 1.6 for eight in ten. Such cells' Young's moduli average about a fifth under the measured ones, so the speeds are probably a tenth low.", "longitudinal_and_transverse_speeds_km_per_s": [4.39, 2.31], "at_300_k_w_per_m_k": 0.85, "at_high_temperature_w_per_m_k": 0.93}, "thermodynamics": {"method": "Our harmonic sums over the same r²SCAN+rVV10 modes of our DFT code, at constant volume.", "known_error": "They weren't checked against measurements. They leave out anharmonicity, expansion, the glass transition and the configurational entropy.", "heat_capacity_j_per_g_k": {"100 K": 0.21, "150 K": 0.294, "200 K": 0.358, "250 K": 0.406, "300 K": 0.441, "400 K": 0.486, "500 K": 0.513, "600 K": 0.529}, "vibrational_entropy_at_300_k_j_per_k_and_mole_of_atoms": 22.4, "zero_point_energy_mev_per_atom": 64.9}, "vibrations": {"method": "Our sums over the same harmonic r²SCAN+rVV10 modes and Allen–Feldman diffusivities of our DFT code, with the cells pooled. A participation ratio is 1 where all atoms share a mode's energy equally.", "known_error": "They weren't checked against measurements. In four cells of various glasses, VASP's wavenumbers agreed within about 5 cm⁻¹ (root mean square). So small a cell describes the lowest band poorly, and overstates a localised mode's participation ratio.", "columns": ["per cent of the modes", "their mean diffusivity in mm²/s", "per cent of the conductivity at 300 K", "their mean participation ratio at Γ", "per cent of the infrared intensity at Γ, by the Born charges of every cell"], "by_wavenumber_per_cm": {"0 to 50": [2.7, 0.619, 8.0, 0.19, 0.3], "50 to 100": [10.4, 0.394, 19.3, 0.3, 1.3], "100 to 150": [12.1, 0.355, 20.0, 0.35, 2.4], "150 to 200": [10.0, 0.325, 14.7, 0.39, 3.4], "200 to 250": [8.3, 0.277, 10.0, 0.4, 4.6], "250 to 300": [7.6, 0.217, 6.9, 0.37, 5.2], "300 to 350": [6.8, 0.187, 5.0, 0.32, 6.6], "350 to 400": [5.6, 0.161, 3.3, 0.24, 7.6], "400 to 450": [4.8, 0.147, 2.4, 0.19, 9.1], "450 to 500": [4.6, 0.146, 2.1, 0.16, 9.4], "500 to 550": [4.7, 0.16, 2.2, 0.16, 8.5], "550 to 600": [4.7, 0.15, 1.9, 0.15, 8.3], "600 to 650": [3.9, 0.14, 1.3, 0.12, 7.0], "650 to 700": [4.1, 0.143, 1.3, 0.12, 7.0], "700 to 750": [3.2, 0.13, 0.8, 0.1, 5.0], "750 to 800": [2.0, 0.109, 0.4, 0.07, 4.0], "800 to 850": [1.2, 0.114, 0.2, 0.07, 4.4], "850 to 900": [1.3, 0.1, 0.2, 0.06, 2.8], "900 to 950": [1.2, 0.037, 0.0, 0.04, 2.2], "950 to 1000": [0.8, 0.014, 0.0, 0.03, 1.0]}}, "dielectric_response": {"method": "Perturbation theory in r²SCAN+rVV10 by our DFT code, on a shifted 2×2×2 mesh, with the ions' part from the harmonic modes at Γ. One soft mode can dominate that part in a cell, so these are medians over every cell.", "known_error": "These weren't themselves checked against measurements. In 356 oxide cells both constants were a median 2% above those of a method in VASP, whose static constant erred by about 25% against measured oxides. That one was 1.6 to 1.8 times too high for five of nine films with much La or Zr, and only 0.4 to 0.6 of the four highest measured constants, those of Nb₂O₅, SrTa₂O₆, LaLuO₃ and a bismuth borate.", "electronic_dielectric_constant": 3.92, "static_dielectric_constant": 14.5, "mean_born_charges_e": {"Ga": 2.91, "O": -1.98, "W": 5.04, "Zn": 2.19}}, "run_times": ["r²SCAN+rVV10 relaxation, perturbation theory with a field and Allen–Feldman sums in our DFT code, 6 runs (99 to 102 atoms): 450 to 753 s each on 16 vCPUs (AMD EPYC)."]}